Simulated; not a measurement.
{"formula": "MgSb2O6", "space_group": "P4_2/mnm", "property": "surface energy and band edges", "of": {"face": "(1 0 1)", "termination": "half a plane of O, with half a plane of Mg at 0.11 Å, half a plane of O at 0.22 Å and O at 1.40 Å beneath it as cut"}, "method": {"name": "r²SCAN on a slab, with HSE06 for the band edges that are marked so", "program": "dft", "known_error": "In our tests on ten faces, ionisation energies were on average 0.4 eV off in HSE06 and 0.8 in r²SCAN, and up to 1.1 and 1.7 too low (MgO), and seven faces' affinities 0.3 and 0.4 eV off on average, and up to 0.9 and 1.2; the surface energy is untested."}, "notes": ["The cut isn't flat, but goes round some atoms.", "The cut breaks 8.3 Mg–O (2.05 to 2.06 Å) and 8.3 Sb–O (1.98 to 1.99 Å) bonds per nm², for the two new faces together.", "The slab is bare and stoichiometric. A learned potential (PET-OMat) chose its cut and starting positions, from which r²SCAN relaxed it, with its middle held. A reconstruction may have been missed.", "The values leave out spin–orbit coupling.", "The remaining notes are on the crystal's structure and ground state.", "The gap in r²SCAN is typically 20 to 30% too narrow, by our tests."], "structure": {"cell": {"a": 4.668, "c": 9.264}, "sites": [["Mg", "2a", 0, 0, 0], ["Sb", "4e", 0, 0, 0.3323], ["O", "4f", 0.3101, 0.3101, 0], ["O", "8j", 0.3016, 0.3016, 0.328]], "relaxed_in": "r²SCAN", "starting_structure": "a measured one from the Crystallography Open Database", "slab": {"atoms": 90, "thickness_A": 20.8, "surface_cell": {"a": 4.67, "b": 10.37, "gamma": 90.0}}}, "values": {"surface_energy_J_per_m2": 1.61, "ionisation_energy_eV": 7.66, "electron_affinity_eV": 5.55, "ionisation_energy_hse06_eV": 8.57, "electron_affinity_hse06_eV": 5.36, "gap_at_face_eV": 2.11, "tensile_surface_stress_averaged_over_directions_N_per_m": 0.2, "outer_atoms_move_out_from_slab_middle_A": {"O": 0.07}}, "ground_state": {"method": "r²SCAN", "program": "dft", "energy_above_hull_meV_per_atom": 0, "magnetic_order": "none"}, "run_times": {"this_property": ["The learned potential PET-OMat, first guess at the structure, which DFT may not use (18 atoms): 9 s on 4 vCPUs (Intel Xeon).", "The learned potential PET-OMat, screening and relaxations of candidate slabs, 3 runs (at most 128 atoms): from 2.0 min (1 face) to 5.2 min (13 faces) on 16 vCPUs, summing to 11 min.", "r²SCAN relaxation in a fixed cell (72 atoms, 6 k-points, cell with vacuum, 7 steps): 21 s on 16 vCPUs (AMD EPYC).", "r²SCAN single point (72 atoms, 12 k-points, cell with vacuum): 16 s on 16 vCPUs (Intel Xeon 6975P-C).", "r²SCAN single point, 3 runs (18 atoms): from 7 s (60 k-points) to 10 s (96 k-points) on 4 vCPUs (Intel Xeon), summing to 26 s.", "r²SCAN relaxation in a fixed cell, 5 runs (cell with vacuum): from 30 s (54 atoms, 8 k-points, 6 steps) to 67 s (90 atoms, 8 k-points, 5 steps) on 16 vCPUs (Intel Xeon), summing to 4.3 min.", "r²SCAN single point, 5 runs (cell with vacuum): from 23 s (54 atoms, 15 k-points) to 2.1 min (108 atoms, 12 k-points) on 16 vCPUs (Intel Xeon), summing to 4.8 min.", "r²SCAN single point, 3 runs (cell with vacuum): from 22 s to 25 s (both of those: 54 atoms, 6 k-points) on 4 vCPUs (AMD EPYC), summing to 70 s.", "r²SCAN single point with band energies, 3 runs (cell with vacuum): from 2.0 min (108 atoms, 12 k-points, bands at 14 k-points) to 2.1 min (90 atoms, 10 k-points, bands at 18 k-points) on 16 vCPUs (Intel Xeon), summing to 6.3 min.", "r²SCAN single point with band energies (18 atoms, 75 k-points, bands at 1 k-point): 8 s on 4 vCPUs (Intel Xeon).", "HSE06 single point (18 atoms, 75 k-points): 11 s on 16 vCPUs (AMD EPYC).", "HSE06 single point, 3 runs (cell with vacuum): from 2.4 min to 2.7 min (both of those: 54 atoms, 6 k-points) on 16 vCPUs (Intel Xeon), summing to 7.8 min.", "Together these used 9.3 vCPU-hours.", "These runs were for 3 cuts of its faces together."]}}